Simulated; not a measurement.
{"formula": "SnP2O7", "space_group": "P2_1/c", "property": "elastic stiffness", "method": {"name": "r²SCAN, from the stresses under strains of about 1% with the atoms relaxed, at 0 K", "program": "dft", "known_error": "In our tests of r²SCAN on semiconductors and insulators without moments, the bulk modulus was typically 6% from the measured one (167 crystals), and the shear modulus 4%, mostly too high (57)."}, "notes": ["The constants are the independent ones, in Voigt's notation, with x along a and y in the plane of a and b.", "The first three moduli are a polycrystal's, as Hill's means of Reuss's and Voigt's bounds, and they give the sound speeds and the Debye temperature. The hydrostatic bulk modulus is a single crystal's, in the limit of zero pressure. The minimum conductivity is Cahill's estimate of what vibrations alone would carry in the same solid fully disordered, at high temperature, and isn't the crystal's.", "An elastically stable crystal can still have unstable vibrations.", "The values leave out spin–orbit coupling.", "The remaining notes are on the crystal's structure and ground state.", "The gap in r²SCAN is typically 20 to 30% too narrow, by our tests."], "values": {"bulk_modulus_GPa": 45.2, "shear_modulus_GPa": 32.3, "young_modulus_GPa": 78.2, "poisson_ratio": 0.21, "elastically_stable": true, "elastic_constants_GPa": {"C11": 88.4, "C12": -1.7, "C13": 22.5, "C22": 91.1, "C23": 56.4, "C33": 89.0, "C44": 31.7, "C55": 35.2, "C66": 49.9, "C15": 8.2, "C25": -3.4, "C35": -2.0, "C46": -10.8}, "density_g_per_cm3": 3.55, "hydrostatic_bulk_modulus_GPa": 43.5, "bulk_modulus_bounds_GPa": [43.5, 47.0], "shear_modulus_bounds_GPa": [28.4, 36.1], "universal_anisotropy_index": 1.4, "bulk_over_shear_modulus": 1.4, "young_moduli_along_x_y_z_GPa": [76.2, 52.3, 47.7], "linear_compressibilities_along_x_y_z_per_TPa": [11.1, 9.75, 2.22], "longitudinal_sound_speed_km_per_s": 4.98, "transverse_sound_speed_km_per_s": 3.01, "mean_sound_speed_km_per_s": 3.33, "debye_temperature_K": 415, "minimum_lattice_thermal_conductivity_W_per_m_K": 1.1}, "structure": {"cell": {"a": 8.698, "b": 5.074, "c": 13.637, "beta": 114.6}, "sites": [["Sn", "4e", 0.2359, 0.2458, 0.4773], ["P", "4e", 0.1803, 0.742, 0.1196], ["P", "4e", 0.34, 0.7465, 0.3628], ["O", "4e", 0.011, 0.6676, 0.6149], ["O", "4e", 0.1747, 0.0452, 0.586], ["O", "4e", 0.2157, 0.57, 0.8808], ["O", "4e", 0.2538, 0.5848, 0.5598], ["O", "4e", 0.3082, 0.0418, 0.8776], ["O", "4e", 0.3135, 0.7288, 0.7409], ["O", "4e", 0.4797, 0.1645, 0.5752]], "relaxed_in": "r²SCAN", "starting_structure": "a calculated one from the Materials Project"}, "ground_state": {"method": "r²SCAN", "program": "dft", "energy_above_hull_meV_per_atom": 0, "magnetic_order": "none"}, "run_times": {"this_property": ["r²SCAN relaxation in a fixed cell for the elastic constants, 9 runs (40 atoms, 36 k-points): from 16 s to 85 s (both of those: 6 steps) on 16 vCPUs, summing to 7.9 min."]}}